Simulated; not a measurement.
{"title": "Later ligand exchange, on amorphous SiO₂ with 4.1 OH per nm²: first MnCp₂ binds at O–H and loses Cp as CpH; and in this step the grafted group loses Cp as CpH to another O–H", "sort": "later ligand exchange", "process": "Steps of this sort occur in a precursor's half-cycle of atomic layer deposition. These molecules and this surface are one of many combinations that were calculated for comparison, and need not be a working process.", "equation": "O–H* + O–Mn(C₅H₅)* → (O)₂Mn* + CpH", "notation": "A star marks what is bound to the surface. The atoms before a grafted atom count the surface's hydrogens that its ligands have taken, and it may be bonded to more. Cp is cyclopentadienyl.", "surface": "amorphous SiO₂ with 4.1 OH per nm², carrying the product of O–H* + MnCp₂ → O–Mn(C₅H₅)* + CpH. Its Mn atom is bonded to one O and one OH of the face's own", "molecules": ["MnCp₂, bis(cyclopentadienyl)manganese", "CpH, cyclopentadiene"], "series": [{"series": "on amorphous SiO₂ with 4.1 OH per nm²: first M(C₅H₅)₂ binds at O–H and loses Cp as CpH; and in this step the grafted group loses Cp as CpH to another O–H", "what_changes": "the central atom M", "here": "Mn"}, {"series": "on amorphous SiO₂ with 4.1 OH per nm²: first MnL₂ binds at O–H and loses L as HL; and in this step the grafted group loses L as HL to another O–H", "what_changes": "the ligand L", "here": "Cp"}], "method": {"slab": "The slab was cut from a glass that the learned potential PET-MAD-S 1.6 quenched from the melt, and that r²SCAN+rVV10 relaxed to zero stress. Its lower part is held, and the cut bonds there are capped with H or OH. That potential chose which silanols to condense, and annealed the top, and r²SCAN+rVV10 then chose among several forms. This is one patch of 1.5 nm² of one glass, whose sites differ from each other and from other patches'. It has strained small rings, and hollows about 5 Å deep. The first exchange was kept to silanols with another Si's within 3.2 Å, so that a second is in reach. For this record DFT relaxed all but the 34 held atoms of the slab's 111 (MnSi₂₉C₅H₁₆O₆₀), in a periodic cell of 12.05 by 12.04 Å at 91° (1.45 nm²) that is 25 Å high.", "dft": "Plane-wave PAW DFT in our DFT code, with a cutoff of 540 eV (around which the plane waves fade out), the Γ point alone, Gaussian smearing of 0.01 eV and a dipole correction. Each gas is one molecule in a box, at the same cutoff. Structures were converged on r²SCAN+rVV10's own forces, to 0.03 eV/Å unless a doubt says otherwise, by our optimiser, in which a learned potential only chooses the next point. Each energy is then a single point with a search for lower electronic states, magnetic ones included. The values in HSE06-D3(BJ), rev-vdW-DF2, RPBE and ωB97M-V are such single points on r²SCAN+rVV10's structures, and not those methods' own minima or saddles. RPBE has no dispersion term, so can put a state that dispersion binds, as it does a large adsorbed molecule, far too high.", "search": "Paths were searched with the potential PET-MAD (PET-MAD-S 1.6, learned from r²SCAN without spin), with D3(BJ) added. From 6 choices of reacting atoms it relaxed 224 poses with the bonds half made, tried to climb from 32 of them to saddles, and drove the bonds from 20 other starts, and found 50 paths, repeats included. The choices were of these sorts: at an OH bonded to one Mn and one Si, with that group's own hydrogen; at an OH bonded to one Si, with that group's own hydrogen; at an OH bonded to one Mn and one Si, with the proton of a neighbour, an OH bonded to one Si. A second learned potential made 186 further searches for saddles. The path that is given began as the second potential's proposal. 7 of the lowest paths were then tried in DFT. The record gives one that runs downhill from the gas if there is one, and otherwise the lowest, preferring those without side reactions. Each saddle has a negative curvature in DFT, and was followed down on both sides. A lower path, or another reaction altogether, may exist.", "zero_point_terms": "They are harmonic, from the vibrations of 14 atoms at and around the reacting bonds, with all the others held. Each is for r²SCAN+rVV10's own states, and needn't suit a method whose value is between others."}, "known_errors": ["This sort of step missed our check against measurements. Against 4 measured apparent activation energies, of silanes with silica's OH and of water with Al–CH₃, with zero-point terms added, r²SCAN+rVV10 was off by 0.27 eV on average (31% of their mean size), and too low in 2. On the same structures the error was 0.26 eV (30%) in HSE06-D3(BJ), 0.28 eV (33%) in rev-vdW-DF2, 0.48 eV (56%) in RPBE. Of 5 differences over 0.3 eV between those cases, r²SCAN+rVV10 had the right sign in 3, and was off by 0.45 eV (55%) on average. One reference was measured in supercritical CO₂, and one is our slope through two measured rates. No barrier of a metal precursor, or on a nitride, was checked. As a rough test of energies, one molecule's ligand exchanges in r²SCAN+rVV10 released this share of a whole cycle's measured heat, which includes the film's condensation: 72% for Al₂O₃.", "In 97 random steps of this kind, searched with one potential, a second search with twice the tries found a path more than 0.1 eV lower, or one with no barrier, in 16, where barriers averaged 0.9 eV. Three slower ones hadn't ended, and neither search can find a mechanism that wasn't among its routes.", "On our structures, mostly of non-metals, VASP's single points repeated 133 of r²SCAN+rVV10's barriers to 0.008 eV on average (1% of their mean size), and 159 reaction energies to 0.012 eV (1%). A finer k-mesh moved such values by under 0.01 eV on average (under 1%), and by 0.17 eV at most.", "Energies are electronic ones, extrapolated to no smearing, with no zero-point, thermal or entropy terms and no spin–orbit coupling. They hold for this slab and coverage, and the slab's size wasn't varied for this case."], "doubts": ["Some of these results are doubtful; see the notes after them."], "reacting_bonds": {"site_and_mechanism": "at an OH bonded to one Mn and one Si, with that group's own hydrogen", "bonds_to_form": ["H97–C103"], "bonds_to_break": ["O96–H97"], "bonds_free_to_break_or_stay": ["Mn101–C102", "Mn101–C103", "Mn101–C104", "Mn101–C105", "Mn101–C106"]}, "outcome": "One saddle was found on the path. The path's largest rise is from the surface before the step to the products apart.", "values": [{"quantity": "barrier", "definition": "The energy of the saddle less that of the surface before the step. The path itself starts 0.09 eV above the latter, and no barrier between those two was calculated.", "eV": {"r²SCAN+rVV10": 0.6, "HSE06-D3(BJ)": 0.69, "rev-vdW-DF2": 0.53, "RPBE": 0.67, "ωB97M-V": 0.82}, "agreement": "The slab's 4 methods with dispersion span 0.29 eV, or 48% of r²SCAN+rVV10's value.", "zero_point_term_to_add_eV": {"r²SCAN+rVV10": -0.13}}, {"quantity": "reverse barrier", "definition": "The energy of the saddle less that of the path's end.", "eV": {"r²SCAN+rVV10": 0.56, "HSE06-D3(BJ)": 0.54, "rev-vdW-DF2": 0.58, "RPBE": 0.61, "ωB97M-V": 0.71}, "agreement": "The slab's 4 methods with dispersion span 0.17 eV, or 30% of r²SCAN+rVV10's value.", "zero_point_term_to_add_eV": {"r²SCAN+rVV10": -0.14}}, {"quantity": "largest rise"}, {"quantity": "reaction energy", "definition": "The energy of the products apart less that of the surface before the step. It's negative where the step releases energy. The surface after was relaxed from this path's end, and may not be in its lowest form.", "eV": {"r²SCAN+rVV10": 1.29, "HSE06-D3(BJ)": 1.37, "rev-vdW-DF2": 1.07, "RPBE": 0.29, "ωB97M-V": 1.4}, "agreement": "The slab's 4 methods with dispersion agree on the sign, and span 0.33 eV, or 26% of r²SCAN+rVV10's value. RPBE, without dispersion, has the same sign as r²SCAN+rVV10.", "zero_point_term_to_add_eV": {"r²SCAN+rVV10": -0.04}}, {"quantity": "reaction energy to the lowest product found", "definition": "The same equation's energy, to the lowest product found, which DFT relaxed from a like state that this or another case had reached on the same face. This case's series take this value. In it O96 is bonded to H100, Si72 and Mn101; Mn101 is bonded to O99, O98 and O96.", "eV": {"r²SCAN+rVV10": 0.79, "HSE06-D3(BJ)": 0.88, "rev-vdW-DF2": 0.7, "RPBE": 0.17, "ωB97M-V": 0.83}, "agreement": "The slab's 4 methods with dispersion agree on the sign, and span 0.18 eV, or 23% of r²SCAN+rVV10's value. RPBE, without dispersion, has the same sign as r²SCAN+rVV10."}, {"quantity": "reaction energy before anything leaves", "definition": "The energy of the path's end less that of the surface before the step.", "eV": {"r²SCAN+rVV10": 0.04, "HSE06-D3(BJ)": 0.15, "rev-vdW-DF2": -0.05, "RPBE": 0.05, "ωB97M-V": 0.11}, "agreement": "The slab's 4 methods with dispersion disagree on the sign, and span 0.20 eV. RPBE, without dispersion, has the same sign as r²SCAN+rVV10.", "zero_point_term_to_add_eV": {"r²SCAN+rVV10": 0.0}}, {"quantity": "desorption energy of what leaves", "definition": "The energy of the products apart less that of the path's end. It includes the surface's relaxation afterwards, and no barrier to it was searched for.", "eV": {"r²SCAN+rVV10": 1.25, "HSE06-D3(BJ)": 1.22, "rev-vdW-DF2": 1.12, "RPBE": 0.23, "ωB97M-V": 1.3}, "agreement": "The slab's 4 methods with dispersion agree on the sign, and span 0.18 eV, or 14% of r²SCAN+rVV10's value. RPBE, without dispersion, has the same sign as r²SCAN+rVV10.", "zero_point_term_to_add_eV": {"r²SCAN+rVV10": -0.04}}], "rate_constants": {"about": "log₁₀ of rates in s⁻¹ over one saddle at one site, by harmonic transition-state theory. Each takes its method's energies, and r²SCAN+rVV10's quantum vibrations of the atoms that the zero-point terms cover, with those under 50 cm⁻¹ raised to that. The spread is that of the methods with dispersion. It isn't the whole error, since tunnelling, other paths, anharmonic motion and the other atoms' entropy are left out. None is given where a barrier is too low for the theory, or from a molecule that the method binds by under 3kT. They haven't been checked against measurements, and aren't rates of growth or etching.", "tables": [{"of": "From the surface before the step over the saddle. The products lie above this saddle, so the whole step can be far slower.", "rates": [{"celsius": 100, "log10_per_second": {"r²SCAN+rVV10": 6.2, "HSE06-D3(BJ)": 5.0, "rev-vdW-DF2": 7.1, "RPBE": 5.3, "ωB97M-V": 3.3}, "spread_in_decades": 3.8}, {"celsius": 200, "log10_per_second": {"r²SCAN+rVV10": 7.5, "HSE06-D3(BJ)": 6.6, "rev-vdW-DF2": 8.3, "RPBE": 6.8, "ωB97M-V": 5.3}, "spread_in_decades": 3.0}, {"celsius": 300, "log10_per_second": {"r²SCAN+rVV10": 8.4, "HSE06-D3(BJ)": 7.7, "rev-vdW-DF2": 9.0, "RPBE": 7.8, "ωB97M-V": 6.5}, "spread_in_decades": 2.5}, {"celsius": 400, "log10_per_second": {"r²SCAN+rVV10": 9.0, "HSE06-D3(BJ)": 8.4, "rev-vdW-DF2": 9.6, "RPBE": 8.6, "ωB97M-V": 7.4}, "spread_in_decades": 2.2}]}, {"of": "Backwards from the path's end over the saddle. The molecule can desorb instead, so this doesn't rank gases by how readily they react.", "rates": [{"celsius": 100, "log10_per_second": {"r²SCAN+rVV10": 6.8, "HSE06-D3(BJ)": 7.1, "rev-vdW-DF2": 6.5, "RPBE": 6.1, "ωB97M-V": 4.8}, "spread_in_decades": 2.3}, {"celsius": 200, "log10_per_second": {"r²SCAN+rVV10": 8.0, "HSE06-D3(BJ)": 8.2, "rev-vdW-DF2": 7.8, "RPBE": 7.5, "ωB97M-V": 6.4}, "spread_in_decades": 1.8}, {"celsius": 300, "log10_per_second": {"r²SCAN+rVV10": 8.8, "HSE06-D3(BJ)": 9.0, "rev-vdW-DF2": 8.6, "RPBE": 8.4, "ωB97M-V": 7.5}, "spread_in_decades": 1.5}, {"celsius": 400, "log10_per_second": {"r²SCAN+rVV10": 9.4, "HSE06-D3(BJ)": 9.6, "rev-vdW-DF2": 9.3, "RPBE": 9.0, "ωB97M-V": 8.3}, "spread_in_decades": 1.3}]}]}, "states": {"about": "All of these are r²SCAN+rVV10's, unless a key names another method. An atom's number is its place in the cell, and a bonded neighbour is any atom within about 1.3 times the sum of the covalent radii, which at a saddle can be a mere contact. Energies count from the surface before the step, with any arriving gas far away. An imaginary wavenumber is from DFT's curvature along a direction that the optimiser's model gave, so its size is a lower limit. Atoms' moments are Hirshfeld's. A slab's gap and edges are those of the whole thin slab at its k-points, surface states and underside included, so they aren't the material's own. Where a molecule has no bound empty level, its LUMO is a state of its box. The dipole is the whole cell's, and is positive where its positive end is on top.", "in_order": [{"state": "the surface before the step", "is": "a minimum", "energy_eV": 0.0, "lengths_Å": {"H97–C103": 4.49, "O96–H97": 0.97, "Mn101–C102": 2.39, "Mn101–C103": 2.42, "Mn101–C104": 2.36, "Mn101–C105": 2.28, "Mn101–C106": 2.32}, "bonded_neighbours_Å": {"O96": "H97 0.97, Si72 1.63, Mn101 2.23", "H97": "O96 0.97", "Mn101": "O98 1.96, O96 2.23, C105 2.28, C106 2.32, C104 2.36, C102 2.39, C103 2.42", "C102": "H107 1.08, C106 1.42, C103 1.42, Mn101 2.39", "C103": "H108 1.08, C104 1.41, C102 1.42, Mn101 2.42", "C104": "H109 1.08, C103 1.41, C105 1.43, Mn101 2.36", "C105": "H110 1.08, C106 1.42, C104 1.43, Mn101 2.28", "C106": "H111 1.08, C102 1.42, C105 1.42, Mn101 2.32"}, "bader_charges_e": {"O96": -1.48, "H97": 0.65, "Mn101": 1.37, "C102": -0.14, "C103": -0.14, "C104": -0.17, "C105": -0.2, "C106": -0.16}, "moments_muB": {"cell": 5.0, "Mn101": 4.54}, "gap_eV": {"r²SCAN+rVV10": 2.48, "HSE06-D3(BJ)": 3.85}, "band_edges_from_the_vacuum_eV": {"r²SCAN+rVV10": {"highest_filled": -4.68, "lowest_empty": -2.2}, "HSE06-D3(BJ)": {"highest_filled": -5.42, "lowest_empty": -1.57}}, "dipole_e_Å": -0.29}, {"state": "the path's start", "is": "a minimum", "energy_eV": 0.09, "lengths_Å": {"H97–C103": 3.29, "O96–H97": 0.96, "Mn101–C102": 2.37, "Mn101–C103": 2.33, "Mn101–C104": 2.34, "Mn101–C105": 2.42, "Mn101–C106": 2.44}}, {"state": "the saddle", "is": "a saddle", "energy_eV": 0.6, "lengths_Å": {"H97–C103": 1.37, "O96–H97": 1.29, "Mn101–C102": 2.73, "Mn101–C103": 2.92, "Mn101–C104": 2.76, "Mn101–C105": 2.36, "Mn101–C106": 2.34}, "angles_deg": {"O96–H97–C103": 161, "Mn101–C103–H97": 51}, "imaginary_wavenumber_per_cm": 1130, "bonded_neighbours_Å": {"O96": "Si72 1.62, Mn101 1.98", "H97": "C103 1.37", "Mn101": "O98 1.88, O96 1.98, C106 2.34, C105 2.36", "C102": "H107 1.08, C106 1.39, C103 1.44", "C103": "H108 1.08, H97 1.37, C102 1.44, C104 1.45", "C104": "H109 1.08, C105 1.39, C103 1.45", "C105": "H110 1.08, C104 1.39, C106 1.45, Mn101 2.36", "C106": "H111 1.08, C102 1.39, C105 1.45, Mn101 2.34"}, "bader_charges_e": {"O96": -1.49, "H97": 0.43, "Mn101": 1.43, "C102": -0.08, "C103": -0.2, "C104": -0.06, "C105": -0.18, "C106": -0.2}, "moments_muB": {"cell": 5.0, "Mn101": 4.54, "O98": 0.12}, "gap_eV": {"r²SCAN+rVV10": 3.32, "HSE06-D3(BJ)": 4.63}, "dipole_e_Å": -0.12}, {"state": "the path's end", "is": "a minimum", "energy_eV": 0.04, "lengths_Å": {"H97–C103": 1.1, "O96–H97": 2.42, "Mn101–C102": 2.58, "Mn101–C103": 2.88, "Mn101–C104": 2.72, "Mn101–C105": 2.45, "Mn101–C106": 2.36}, "bonded_neighbours_Å": {"O96": "Si72 1.59, Mn101 1.87", "H97": "C103 1.10", "Mn101": "O96 1.87, O98 1.89, C106 2.36, C105 2.45", "C102": "H107 1.08, C106 1.37, C103 1.50", "C103": "H97 1.10, H108 1.10, C104 1.49, C102 1.50", "C104": "H109 1.08, C105 1.36, C103 1.49", "C105": "H110 1.08, C104 1.36, C106 1.47, Mn101 2.45", "C106": "H111 1.08, C102 1.37, C105 1.47, Mn101 2.36"}, "bader_charges_e": {"O96": -1.54, "H97": 0.1, "Mn101": 1.46, "C102": -0.1, "C103": -0.01, "C104": -0.06, "C105": -0.12, "C106": -0.14}, "moments_muB": {"cell": 5.0, "Mn101": 4.44, "O96": 0.12, "O98": 0.12}, "gap_eV": {"r²SCAN+rVV10": 2.5, "HSE06-D3(BJ)": 3.93}, "dipole_e_Å": -0.02}, {"state": "the surface after the step", "is": "a minimum", "bonded_neighbours_Å": {"O96": "Si72 1.60, Mn101 1.83", "Mn101": "O96 1.83, O98 1.84"}, "bader_charges_e": {"O96": -1.5, "Mn101": 1.43}, "moments_muB": {"cell": 5.0, "Mn101": 4.69, "O96": 0.12, "O98": 0.11}, "gap_eV": {"r²SCAN+rVV10": 3.69, "HSE06-D3(BJ)": 5.04}, "band_edges_from_the_vacuum_eV": {"r²SCAN+rVV10": {"highest_filled": -6.73, "lowest_empty": -3.04}, "HSE06-D3(BJ)": {"highest_filled": -7.79, "lowest_empty": -2.76}}, "dipole_e_Å": -0.11}, {"state": "the leaving gas", "is": "a molecule of C₅H₆", "lengths_Å": {"H97–C103": 1.1}, "bonded_neighbours_Å": {"H97": "C103 1.10", "C102": "H107 1.08, C106 1.35, C103 1.50", "C103": "H97 1.10, H108 1.10, C102 1.50, C104 1.50", "C104": "H109 1.08, C105 1.35, C103 1.50", "C105": "H110 1.08, C104 1.35, C106 1.46", "C106": "H111 1.08, C102 1.35, C105 1.46"}, "bader_charges_e": {"H97": 0.03, "C102": -0.05, "C103": 0.02, "C104": -0.05, "C105": -0.04, "C106": -0.04}, "homo_lumo_gap_eV": {"r²SCAN+rVV10": 4.15, "HSE06-D3(BJ)": 5.0}}]}, "structures": {"about": "Positions in Å of the reacting groups and the atoms that hold them, with the vacuum along +z. The slab is periodic in its plane, so two bonded atoms may be printed a cell apart. The minima and saddles are r²SCAN+rVV10's.", "the path's start": "Si72 8.54 6.72 14.68; O96 7.37 6.25 15.76; H97 7.27 6.86 16.50; O98 7.23 3.07 16.04; Mn101 5.96 4.51 15.87; C102 3.95 5.55 16.59; C103 4.31 6.06 15.31; C104 4.22 5.00 14.38; C105 3.77 3.84 15.07; C106 3.61 4.17 16.43; H107 3.90 6.11 17.51; H108 4.59 7.08 15.09; H109 4.42 5.07 13.32; H110 3.62 2.86 14.63; H111 3.31 3.50 17.22", "the saddle": "Si72 8.47 6.74 14.67; O96 7.31 6.34 15.72; H97 6.10 6.77 15.62; O98 7.40 2.88 16.12; Mn101 6.54 4.56 16.14; C102 4.57 6.25 17.00; C103 4.73 6.80 15.67; C104 4.47 5.72 14.75; C105 4.28 4.55 15.47; C106 4.34 4.88 16.88; H107 4.68 6.80 17.92; H108 4.56 7.85 15.45; H109 4.48 5.80 13.67; H110 4.07 3.57 15.06; H111 4.18 4.19 17.70", "the path's end": "Si72 8.45 6.72 14.70; O96 7.32 6.31 15.73; H97 5.05 7.17 15.74; O98 7.33 2.93 16.10; Mn101 6.53 4.65 16.04; C102 4.34 5.56 17.04; C103 4.26 6.41 15.81; C104 4.29 5.41 14.70; C105 4.28 4.15 15.22; C106 4.30 4.24 16.69; H107 4.34 5.94 18.05; H108 3.31 6.97 15.79; H109 4.30 5.67 13.65; H110 4.25 3.22 14.66; H111 4.27 3.39 17.35"}, "notes_on_the_results": {"doubts": ["This path's product lies 0.5 eV above the lowest that was found in r²SCAN+rVV10, so the rise to it is this path's alone, and the step's may be far lower."]}, "run_times": ["search for the lowest product with the learned potential PET-MAD and D3(BJ), 2 runs (111 to 122 atoms): 601 to 712 s each on 16 vCPUs (AMD EPYC, Intel Xeon).", "first guesses at the step's saddles with the learned potential PET-MAD and D3(BJ), 2 runs (111 to 122 atoms): 657 to 975 s each on 16 vCPUs (AMD EPYC).", "relaxations with a learned potential, and not DFT, 2 runs (100 to 111 atoms): 22 to 48 s each on one shared H100.", "checks of the proposed structures with the learned potential PET-MAD and D3(BJ), 3 runs (111 to 122 atoms): 101 to 204 s each on 8 vCPUs (AMD EPYC, Intel Xeon).", "r²SCAN+rVV10 relaxation in our DFT code, with the learned potential PET-MAD choosing the steps, 17 runs (100 to 111 atoms): 56 to 744 s each on 16 vCPUs (AMD EPYC, Intel Xeon).", "r²SCAN+rVV10 single point in our DFT code, with a search for lower electronic states, 20 runs (100 to 111 atoms): 40 to 507 s each on 16 vCPUs (AMD EPYC, AMD EPYC 9755, Intel Xeon, Intel Xeon 6975P-C).", "r²SCAN+rVV10 relaxation of a molecule in our DFT code, with the learned potential PET-MAD choosing the steps (21 atoms): 419 s on 16 vCPUs (AMD EPYC).", "r²SCAN+rVV10 single point of a molecule in our DFT code, with a search for lower electronic states (21 atoms): 56 s on 16 vCPUs (AMD EPYC).", "search for the step's paths with the learned potential PET-MAD and D3(BJ) (111 atoms): 5,758 s on 16 vCPUs (AMD EPYC).", "searches for saddles and their ends with a learned potential, and not DFT, 3 runs (111 atoms): 23 to 280 s each on one shared H100.", "turning groups about their bonds, with no energies: 3 s on 4 vCPUs (AMD EPYC).", "r²SCAN+rVV10 search for saddles and their ends in our DFT code, with the learned potential PET-MAD choosing the steps (111 atoms): 5,723 s on 16 vCPUs (Intel Xeon).", "r²SCAN+rVV10 relaxation of a molecule in our DFT code, with the learned potential PET-MAD choosing the steps, 2 runs (11 atoms): 31 to 43 s each on 8 vCPUs (AMD EPYC).", "r²SCAN+rVV10 single point of a molecule in our DFT code, with a search for lower electronic states, 2 runs (11 atoms): 70 to 71 s each on 8 vCPUs (AMD EPYC, AMD EPYC 9755).", "rev-vdW-DF2 single point in our DFT code, with a search for lower electronic states, 2 runs (100 to 111 atoms): 50 to 87 s each on 16 vCPUs (AMD EPYC, Intel Xeon).", "RPBE single point in our DFT code, with a search for lower electronic states, 2 runs (100 to 111 atoms): 64 to 68 s each on 16 vCPUs (Intel Xeon).", "HSE06-D3(BJ) single point in our DFT code, with a search for lower electronic states, 2 runs (100 to 111 atoms): 16 to 18 s each on one H100.", "ωB97M-V single point in our DFT code, with a search for lower electronic states, 2 runs (100 to 111 atoms): 36 to 37 s each on one H100.", "rev-vdW-DF2 single point of a molecule in our DFT code, with a search for lower electronic states (11 atoms): 19 s on 8 vCPUs (AMD EPYC).", "RPBE single point of a molecule in our DFT code, with a search for lower electronic states (11 atoms): 12 s on 8 vCPUs (AMD EPYC).", "HSE06-D3(BJ) single point of a molecule in our DFT code, with a search for lower electronic states (11 atoms): 24 s on 8 vCPUs (AMD EPYC).", "ωB97M-V single point of a molecule in our DFT code, with a search for lower electronic states (11 atoms): 95 s on 8 vCPUs (AMD EPYC 9755).", "rev-vdW-DF2 single points on 3 structures in our DFT code, with a search for lower electronic states (111 atoms): 154 s on 16 vCPUs (AMD EPYC).", "RPBE single points on 3 structures in our DFT code, with a search for lower electronic states (111 atoms): 191 s on 16 vCPUs (Intel Xeon).", "HSE06-D3(BJ) single points on 3 structures in our DFT code, with a search for lower electronic states (111 atoms): 45 s on one H100.", "ωB97M-V single points on 3 structures in our DFT code, with a search for lower electronic states (111 atoms): 105 s on one H100.", "r²SCAN+rVV10 force constants by finite differences in our DFT code, 4 runs (100 to 111 atoms): 280 to 2,765 s each on 16 vCPUs (AMD EPYC, Intel Xeon).", "r²SCAN+rVV10 force constants by finite differences in our DFT code (11 atoms): 259 s on 8 vCPUs (AMD EPYC)."]}